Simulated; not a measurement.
{"formula": "CaZr(SO4)3", "space_group": "R3c", "property": "effective masses", "method": {"name": "r²SCAN without spin–orbit coupling or phonons, as the bare bands' conductivity masses, averaged over each edge's carriers at 300 K", "program": "The DFT code and BoltzTraP2 26.3.1"}, "notes": ["A carrier's mass is the harmonic mean over directions.", "The distance to the next band is the least at one k-point, among the states within 0.1 eV of the edge.", "Coordinates of k are in the reciprocal axes of the conventional cell.", "The remaining notes are on the crystal's structure and ground state.", "The gap in r²SCAN is typically 20 to 30% too narrow, by our tests."], "caution": "Some of these results are doubtful; see the notes after them.", "values": {"electron_mass_mₑ": 4.9, "electron_masses_by_direction_mₑ": {"in the ab plane": 5.5, "along c": 4.1}, "electron_density_of_states_mass_mₑ": 11, "effective_density_of_conduction_states_at_300_K_per_cm3": 8.8e+20, "conduction_bottom_at": "zone-boundary point k = (0, 0.5, 1)", "distance_to_the_next_conduction_band_eV": 0.0, "hole_mass_mₑ": 14, "hole_masses_by_direction_mₑ": {"in the ab plane": 26, "along c": 7.5}, "hole_density_of_states_mass_mₑ": 16, "effective_density_of_valence_states_at_300_K_per_cm3": 1.6e+21, "valence_top_at": "Γ", "distance_to_the_next_valence_band_eV": 0.0}, "structure": {"cell": {"a": 8.993, "c": 23.618}, "sites": [["Ca", "6a", 0, 0, -0.0044], ["Zr", "6a", 0, 0, 0.2075], ["S", "18b", 0.0682, 0.3731, 0.2728], ["O", "18b", 0.0283, 0.2073, 0.5582], ["O", "18b", 0.0747, 0.2132, 0.2585], ["O", "18b", 0.0958, 0.4373, 0.6237], ["O", "18b", 0.1906, 0.4527, 0.3218]], "relaxed_in": "r²SCAN", "starting_structure": "a calculated one from the Materials Project"}, "ground_state": {"method": "r²SCAN", "program": "dft", "energy_above_hull_meV_per_atom": 2, "magnetic_order": "none"}, "notes_on_the_results": {"notes": ["Two bands meet at the valence top.", "With spin–orbit coupling the conduction bottom is at Γ, so the electrons' masses may differ from these."], "on_the_method": {"known_error": "We have no test on bands as narrow as its electrons' and holes', whose masses depend strongly on the functional, and whose real carriers often hop as small polarons."}}, "run_times": {"this_property": ["r²SCAN single point with band energies, 5 runs (34 atoms, 16 k-points): from 16 s (bands at 17 k-points) to 3.2 min (bands at 320 k-points) on 16 vCPUs (AMD EPYC), summing to 8.9 min.", "BoltzTraP2, band interpolation and Boltzmann transport (34 atoms, 18 bands, 231 irreducible k-points): 8 s on 4 vCPUs (AMD EPYC).", "Together these used 2.4 vCPU-hours."]}}